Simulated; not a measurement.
{"formula": "CuNbO3", "space_group": "C2/m", "property": "lattice thermal conductivity", "of": {"temperature_K": 300}, "method": {"name": "harmonic phonons by finite displacements in r²SCAN", "program": "Our DFT code for the forces and phonopy 4.13 for the interpolation, with our own scripts for the force constants and sums", "known_error": "In our tests of r²SCAN, 11 of 136 crystals with a measured structure had an imaginary mode, and in 7 crystals whose lowest mode was at 20i to 73i cm⁻¹, VASP's lay within 9 cm⁻¹ of it."}, "notes": ["Wavevectors q are in the reciprocal axes of the conventional cell.", "The remaining notes are on the crystal's structure and ground state.", "r²SCAN binds monovalent Cu in oxides too weakly against divalent Cu and the metal, by about 0.1 eV for each Cu atom in our test against measurement. So it makes Cu₂O unstable against CuO and Cu, though the real one is stable.", "r²SCAN puts Cu's and Ag's filled d levels too high, so such a compound's gap is typically 0.8 to 1.5 eV too narrow, and can close."], "caution": "Some of these results are doubtful; see the notes after them.", "values": {"conductivity_W_per_m_K": null}, "structure": {"cell": {"a": 9.545, "b": 8.549, "c": 6.746, "beta": 90.47}, "sites": [["Cu", "4g", 0, 0.1536, 0], ["Cu", "4i", 0.2184, 0, 0.2057], ["Nb", "4h", 0, 0.2015, 0.5], ["Nb", "4i", 0.2519, 0, 0.7297], ["O", "4i", 0.1287, 0, 0.4435], ["O", "4i", 0.3161, 0, 0.9803], ["O", "8j", 0.0956, 0.1636, 0.761], ["O", "8j", 0.131, 0.3381, 0.3913]], "relaxed_in": "r²SCAN", "starting_structure": "a measured one from the Crystallography Open Database"}, "ground_state": {"method": "r²SCAN", "program": "our DFT code", "energy_above_hull_meV_per_atom": 32, "magnetic_order": "none"}, "notes_on_the_results": {"notes": ["No conductivity was calculated, since the Boltzmann equation needs every phonon to be real.", "There are imaginary modes at 1 of the 6 wavevectors that were calculated. The lowest calculated mode is 34i cm⁻¹ at the zone-boundary point q = (1, 0, 0). It has 81% of its kinetic energy on Nb and 15% on O. O moves furthest. So the crystal would distort at 0 K, unless zero-point motion prevents it. Heat can make such a structure stable, which harmonic phonons can't show."]}, "run_times": {"this_property": ["Our DFT code, r²SCAN single point, 149 runs: from 10 s (20 atoms, 128 k-points) to 68 s (40 atoms, 64 k-points) on 16 vCPUs (AMD EPYC), summing to 99 min.", "Our DFT code, r²SCAN DFPT permittivity and Born charges with their ground state (20 atoms, 96 k-points, further k-points of its own for the field's response): 58 s on 16 vCPUs (AMD EPYC).", "phonopy, phonon spectrum and thermal properties from given force constants (20 atoms): 6 s on 4 vCPUs (AMD EPYC).", "phonopy, phonon density of states from given force constants (20 atoms): 4 s on 4 vCPUs (AMD EPYC).", "Together these used 27 vCPU-hours."]}}